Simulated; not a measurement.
{"formula": "SrAgZnF6", "space_group": "C2/c", "property": "effective masses", "method": {"name": "r²SCAN without spin–orbit coupling or phonons, as the bare bands' conductivity masses, averaged over each edge's carriers at 300 K", "program": "The DFT code and BoltzTraP2 26.3.1"}, "notes": ["A carrier's mass is the harmonic mean over directions.", "The distance to the next band is the least at one k-point, among the states within 0.1 eV of the edge.", "The moments are held in their order, which a real crystal may have lost at 300 K. Another order, even of nearly the same energy, can halve or double a heavy mass.", "Values are capped at 50 mₑ. A heavier mass is only rough, and the interpolation's noise can make it far too light.", "Coordinates of k are in the reciprocal axes of the conventional cell.", "The remaining notes are on the crystal's structure and ground state.", "r²SCAN can choose the wrong magnetic order, or give one to a crystal that really has none."], "caution": "Some of these results are doubtful; see the notes after them.", "values": {"electron_mass_mₑ": "over 50", "electron_masses_by_direction_mₑ": {"along b": 45, "along a": "over 50", "normal to the ab plane": "over 50"}, "electron_density_of_states_mass_mₑ": 24, "effective_density_of_conduction_states_at_300_K_per_cm3": 2.9e+21, "conduction_bottom_at": "zone-boundary point k = (0, 1, 0.5)", "distance_to_the_next_conduction_band_of_its_spin_eV": 3.39, "hole_mass_mₑ": 39, "hole_masses_by_direction_mₑ": {"along a": 15, "along b": "over 50", "normal to the ab plane": "over 50"}, "hole_density_of_states_mass_mₑ": 17, "effective_density_of_valence_states_at_300_K_per_cm3": 1.7e+21, "valence_top_at": "Γ", "distance_to_the_next_valence_band_of_its_spin_eV": 0.17}, "structure": {"cell": {"a": 5.735, "b": 9.347, "c": 10.311, "beta": 92.04}, "sites": [["Ag", "4e", 0, 0.3284, 0.25], ["Sr", "4a", 0, 0, 0], ["Zn", "4e", 0, 0.6687, 0.25], ["F", "8f", 0.14, 0.1915, 0.8702], ["F", "8f", 0.1446, 0.4977, 0.8572], ["F", "8f", 0.1912, 0.1675, 0.353]], "relaxed_in": "r²SCAN", "starting_structure": "a calculated one from the Alexandria database"}, "ground_state": {"method": "r²SCAN", "program": "dft", "energy_above_hull_meV_per_atom": 69, "magnetic_order": "antiferromagnetic", "kind_of_order_is_decided_in_this_method": false}, "notes_on_the_results": {"notes": ["Electrons, whose edge lies at the zone-boundary point k = (0, 1, 0.5): 44.8 mₑ along b, 100 along a and 8600 normal to the ab plane, with a harmonic mean of 93. Their density-of-states mass, with all bands and valleys, is 23.9 mₑ. At the edge's own wavevector, the next band of its spin lies 5.78 eV higher. Among the states within 0.1 eV of the edge, that vertical distance falls to about 3.39 eV.", "Holes, whose edge lies at Γ: 14.6 mₑ along a, 120 along b and 3200 normal to the ab plane, with a harmonic mean of 38.9. Their density-of-states mass, with all bands and valleys, is 16.6 mₑ. At the edge's own wavevector, the next band of its spin lies 0.28 eV lower. Among the states within 0.1 eV of the edge, that vertical distance falls to about 0.17 eV.", "The gap of these bands, 1.10 eV, is well under HSE06's, 2.92, so their edges may be other states than the real ones, or have other shapes.", "The remaining notes are on the crystal's structure and ground state.", "The crystal's relaxation began in space group P-31c with 18 atoms in the primitive cell, and didn't keep that symmetry.", "The magnetic order is undecided, since the lowest states are too close to rank with confidence.", "The gap depends on the order: in r²SCAN and on the same k-points, another state, with a net moment of 1.0 μB per formula unit, has a gap that is 0.06 eV narrower.", "Without a U, the gap in r²SCAN of a compound with moments on an open d shell can be several times too narrow."], "on_the_method": {"known_error": "We have no test on magnets or on bands as narrow as its electrons' and holes', whose masses depend strongly on the functional, and whose real carriers often hop as small polarons."}}, "run_times": {"this_property": ["r²SCAN single point with band energies, 4 runs (18 atoms, 168 k-points, spin-polarised): from 57 s (bands at 47 k-points) to 2.0 min (bands at 320 k-points) on 16 vCPUs (AMD EPYC), summing to 5.7 min.", "BoltzTraP2, band interpolation and Boltzmann transport (18 atoms, 8 bands, 106 irreducible k-points): 5 s on 4 vCPUs (Intel Xeon).", "Together these used 92 vCPU-minutes."]}}